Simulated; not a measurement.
{"film": "amorphous In–Ga–Zn oxide (In:Ga:Zn = 3:2:1)", "defect": "one added H", "method": "Plane-wave PAW DFT in VASP 6.6.1, with the potentials In_d, Ga_d_GW, Zn, O and H, at 450 eV, in a periodic amorphous cell of about 72 metal atoms, made self-consistent at the one k-point (¼, ¼, ¼). Each run begins with a rough one in PBEsol, which in a charged cell gives a BRMIX warning, as it starts from neutral atoms. Every run is a single point at a structure that r²SCAN relaxed in our DFT code, in a cell that a learned potential had quenched. A defect's structure is a minimum from a search about one site. It needn't be the lowest there, nor its charge the stable one. The cell has one defect for about 100 O, and a uniform background cancels any charge. Its O are matched to the perfect film's by the least movement, which also names any vacant site, and a distance from the defect is from the nearest of that site and its H. The O K edge is the absorption of X-rays by one O's 1s electron, in the dipole approximation, as the mean of three polarisations. The cell is made self-consistent, without spin, with a whole 1s electron or half of one taken from that O and from the cell, in the meta-GGA r²SCAN or LAK. With that density held, the empty levels are found at four special k-points. A line's energy is its level, plus the cost in total energy of the whole hole in the same functional, plus one constant for each method, which puts crystalline ZnO's highest peak at 537.6 eV, the median of seven published spectra, which span 1.1 eV. Lines are Gaussians, 1 eV wide at half height, and there are no vibrations or excitations of a second electron. Everything is for 528 to 548 eV. The edge is where the cross-section first reaches 0.25 Mb, the mean energy is weighted by it, and a peak is a maximum that stands out by 3% of the highest. An initial-state shift is the depth of r²SCAN's 1s level with no hole, less the mean in the perfect cell. For that, the levels of the half of the atoms that lie furthest from the defect are aligned with the perfect cell's. The O is the hydroxyl's, or at a vacancy the one within 4 Å whose level the vacancy changes most, up or down. It's compared with the O at the same site of the perfect film. A film's spectrum would be the mean over all its O. The initial-state shifts aren't corrected for the charged defect's periodic images or background. In, Ga and Zn count as bonded to O within 2.65, 2.35 and 2.5 Å, and to H within 2.45, 2.2 and 2.25, and H to O within 1.3.", "film's_making": "The film is modelled by 8 cubic, periodic and stoichiometric cells of 174 atoms, with no surface and no hydrogen of their own. A learned potential cooled each from a melt, at 10 K/ps from 1,900 to 700 K, at no pressure. r²SCAN relaxed the cells to zero pressure, though a cube keeps a shear stress of about 1 GPa, and aged them: it put a vacancy (neutral, and +2) or a proton at each O, or a hydride beside each metal atom, relaxed, undid that and relaxed again, and kept any form that was over 0.04 eV lower with no O–O or metal–metal bond. A wider search can still find lower ones. A sputtered or ALD film isn't made so, and its structure may differ.", "known_errors": "At three sites in r²SCAN with a whole hole, a 3×3×3 mesh in place of the four k-points changed the cross-section by 1% on average, and moved the edge and peaks by at most 0.1 eV, though a faint peak can come or go. No larger cell was tried, and no second code has repeated a spectrum.", "lab_check": "Six measured peaks of crystalline β-Ga₂O₃, In₂O₃ and Mg(OH)₂ were compared with our nearest ones. On the scale that we had fixed beforehand, from the highest peaks of ZnO and MgO, r²SCAN's with a whole hole were 1.0 eV off on average, or 30% of the peaks' spacing, which misses our bar of 15%. That matched different peaks of MgO, so after seeing the spectra we set the scale here on ZnO alone. On it the miss is 0.5 eV (15%) with a whole hole in either functional, which is no fresh test. Half a hole does as well on the oxides, but gives no separate first peak in the hydroxide. The heights weren't checked, and we found no measured spectrum of a film like these or of a defect.", "series": "O K edges: added H atoms in amorphous In–Ga–Zn oxide (In:Ga:Zn = 3:2:1)", "cell": {"name": "cell 4, site 122", "atoms_with_no_defect": "In36 Ga24 Zn12 O102", "side_Å": 13.03, "film's_density_g/cm³": 6.15}, "charge": "+1", "hydrogen_is": "a hydroxyl", "atoms_within_4_Å_of_the_defect_or_described_below,_by_their_numbers_in_this_cell,_xyz_in_Å": "H 174: 0.00 0.00 0.00; O 80: -0.69 0.53 0.49; O 150: 1.35 -0.78 -0.66; Ga 59: -1.88 -0.61 1.49; O 122: -0.10 0.73 -2.44; In 19: -1.49 1.78 -1.08; Ga 47: 2.52 -0.12 0.63; O 155: -0.54 -1.87 1.79; O 88: -1.01 -2.10 -1.34; In 32: 0.68 -2.66 -0.01; O 127: 2.19 1.67 0.07; In 26: 0.72 2.35 1.37; O 74: 1.66 0.50 2.32; Ga 46: 1.60 -0.31 -2.44; O 91: -0.22 3.17 -0.33; O 85: 2.28 -1.98 1.52; In 12: -1.48 -0.89 -2.96; In 28: 1.00 -1.44 3.17; O 90: -3.51 -0.86 0.70; O 146: -3.03 0.39 -2.10; O 121: -2.28 0.46 2.92; O 159: -3.21 2.18 0.14", "O": "atom 80", "is": "a hydroxyl's O", "neighbours_(and_how_many_O_each_metal_has)": "Ga at 1.92 Å (4 O), In at 2.17 Å (6 O), In at 2.46 Å (6 O); H at 0.998 Å", "from_the_defect_Å": 1.0, "in_the_perfect_film": "Ga at 1.82 Å (4 O), In at 2.09 Å (6 O), In at 2.14 Å (6 O)", "moved_from_there_Å": 0.31, "initial-state_shift_in_r²SCAN_eV": 0.82, "of_which_the_change_from_the_perfect_film_eV": 1.45, "absorption_in_the_perfect_film": {"cross-section_in_Mb_at_every_0.5_eV_from_528_eV": {"r²SCAN, whole hole": "0.00 0.00 0.00 0.00 0.01 0.03 0.08 0.17 0.32 0.57 0.78 0.82 0.81 0.75 0.64 0.52 0.55 0.64 0.68 0.75 0.84 0.94 0.97 0.92 0.80 0.65 0.56 0.53 0.47 0.38 0.33 0.29 0.26 0.21 0.21 0.24 0.26 0.27 0.28 0.28 0.29", "r²SCAN, half a hole": "0.00 0.00 0.00 0.01 0.03 0.06 0.12 0.19 0.31 0.50 0.66 0.80 0.88 0.84 0.70 0.60 0.59 0.62 0.68 0.75 0.85 1.03 1.19 1.20 1.09 0.93 0.81 0.73 0.63 0.53 0.45 0.37 0.28 0.26 0.28 0.30 0.30 0.30 0.30 0.31 0.33", "LAK, whole hole": "0.00 0.00 0.00 0.00 0.01 0.03 0.09 0.18 0.34 0.58 0.76 0.77 0.76 0.73 0.64 0.52 0.56 0.64 0.68 0.73 0.81 0.89 0.92 0.89 0.78 0.65 0.56 0.51 0.45 0.37 0.31 0.29 0.25 0.21 0.21 0.24 0.25 0.26 0.27 0.27 0.28"}, "peaks_in_eV_(and_Mb)": {"r²SCAN, whole hole": "533.5 (0.82), 538.9 (0.97)", "r²SCAN, half a hole": "534.1 (0.88), 539.2 (1.22)", "LAK, whole hole": "533.3 (0.78), 538.9 (0.92)"}, "edge_eV": {"r²SCAN, whole hole": 531.79, "r²SCAN, half a hole": 531.79, "LAK, whole hole": 531.74}, "mean_energy_eV": {"r²SCAN, whole hole": 538.39, "r²SCAN, half a hole": 538.71, "LAK, whole hole": 538.37}}, "absorption_with_the_defect": {"cross-section_in_Mb_at_every_0.5_eV_from_528_eV": {"r²SCAN, whole hole": "0.00 0.00 0.00 0.00 0.00 0.00 0.00 0.00 0.00 0.02 0.05 0.11 0.21 0.40 0.63 0.75 0.82 0.88 0.97 1.01 1.02 1.16 1.35 1.49 1.56 1.37 0.96 0.74 0.58 0.42 0.35 0.34 0.32 0.28 0.25 0.24 0.21 0.18 0.20 0.23 0.24", "r²SCAN, half a hole": "0.00 0.00 0.00 0.00 0.00 0.00 0.00 0.01 0.02 0.04 0.08 0.13 0.22 0.37 0.52 0.67 0.77 0.73 0.63 0.58 0.60 0.72 0.94 1.20 1.64 2.02 1.92 1.58 1.16 0.79 0.63 0.56 0.47 0.39 0.34 0.30 0.24 0.25 0.27 0.29 0.29", "LAK, whole hole": "0.00 0.00 0.00 0.00 0.00 0.00 0.00 0.00 0.00 0.01 0.04 0.10 0.19 0.35 0.58 0.72 0.80 0.89 1.01 1.08 1.04 1.11 1.29 1.43 1.46 1.32 0.98 0.74 0.61 0.45 0.36 0.33 0.32 0.29 0.26 0.24 0.22 0.18 0.19 0.22 0.24"}, "peaks_in_eV_(and_Mb)": {"r²SCAN, whole hole": "540.0 (1.56)", "r²SCAN, half a hole": "536.1 (0.77), 540.6 (2.05)", "LAK, whole hole": "539.9 (1.46)"}, "edge_eV": {"r²SCAN, whole hole": 534.13, "r²SCAN, half a hole": 534.09, "LAK, whole hole": 534.24}, "mean_energy_eV": {"r²SCAN, whole hole": 539.48, "r²SCAN, half a hole": 540.24, "LAK, whole hole": 539.52}}, "change_from_the_perfect_film_eV": {"edge": {"r²SCAN, whole hole": 2.34, "r²SCAN, half a hole": 2.31, "LAK, whole hole": 2.5}, "mean energy": {"r²SCAN, whole hole": 1.09, "r²SCAN, half a hole": 1.53, "LAK, whole hole": 1.16}}, "run_times": ["r²SCAN ground state, with core levels and field gradients, in VASP, 2 runs (174 to 175 atoms): 546 to 548 s each on 16 vCPUs (AMD EPYC).", "r²SCAN single point with a core hole, and its absorption at that density, in VASP, 2 runs (174 to 175 atoms): 2,408 to 3,333 s each on 16 vCPUs (AMD EPYC).", "r²SCAN single point with half a core hole, and its absorption at that density, in VASP, 2 runs (174 to 175 atoms): 2,081 to 2,817 s each on 16 vCPUs (AMD EPYC).", "LAK single point with a core hole, and its absorption at that density, in VASP, 2 runs (174 to 175 atoms): 2,195 to 2,773 s each on 16 vCPUs (AMD EPYC, Intel Xeon).", "LAK ground state, with core levels and field gradients, in VASP, 2 runs (174 to 175 atoms): 628 to 793 s each on 16 vCPUs (AMD EPYC)."]}